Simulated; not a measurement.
{"formula": "Fe(CO3)(O2)", "space_group": "P1", "property": "magnetocrystalline anisotropy and orbital moments", "method": {"name": "r²SCAN with spin–orbit coupling, in the projected form, by second variation", "program": "dft", "known_error": "On insulators with first-row d³ or high-spin d⁵ ions in our tests, it missed the measured anisotropy by up to 0.35 meV per magnetic atom. On eight of those in the DFT code, second variation missed by up to 0.13 meV, which was half of that crystal's measured value, and gave the wrong sign for one with a tiny anisotropy. r²SCAN has no unique form for spins that can tilt. On 60 random magnets with small cells, in the DFT code but with older PAW data and coarser k-meshes, the spin–orbit part in its multicollinear form, which we trust less, differed from the projected form's by a median of 21%, and had the other sign for 6. In the projected form, second variation came within 10% of self-consistent runs for 56 of the 58 of those that had both."}, "notes": ["In the calculated order, spins are opposed in all of the Fe–Fe pairs at 3.81 Å and in none at 4.42 Å. The real crystal's pattern can be another.", "The anisotropy is for 0 K, and includes the dipolar energy. We haven't tested the orbital moments against measurements.", "An element's sites are numbered as they come in the structure.", "The remaining notes are on the crystal's structure and ground state.", "In our tests on oxides, the gap in r²SCAN with a U missed measured ones by 0.5 eV on average, and was about as often too wide as too narrow.", "r²SCAN+U+rVV10 can choose the wrong magnetic order, or give one to a crystal that really has none."], "caution": "Some of these results are doubtful; see the notes after them.", "values": {"anisotropy_constant_MJ_per_m3": 0.38, "anisotropy_energy_meV_per_magnetic_atom": 0.18, "easy_axis": "[1 −0.34 −0.38]", "hard_axis": "[0.38 −0.03 1]", "direction_is_clear_of_the_known_error": false, "orbital_moments_μB": {"spins along [1 −0.34 −0.38]": {"Fe": 0.027}, "spins along [0.43 1 −0.28]": {"Fe": 0.022}}}, "structure": {"cell": {"a": 3.808, "b": 4.425, "c": 4.564, "alpha": 82.5, "beta": 78.27, "gamma": 88.47}, "sites": [["Fe", "1a", 0, 0, 0], ["C", "1a", 0.4916, 0.4894, 0.0027], ["O", "1a", 0.0568, -0.0061, 0.5478], ["O", "1a", 0.2974, 0.3828, 0.8462], ["O", "1a", 0.4948, 0.7866, 1.0041], ["O", "1a", 0.681, 0.3273, 0.1605], ["O", "1a", 0.8998, 0.7897, 0.4408]], "relaxed_in": "r²SCAN+U+rVV10 (U = 2.5 eV on Fe)", "starting_structure": "a calculated one from the Alexandria database"}, "ground_state": {"method": "r²SCAN+U+rVV10", "program": "dft", "energy_above_hull_meV_per_atom": 165, "magnetic_order": "antiferromagnetic"}, "notes_on_the_results": {"notes": ["Spin–orbit coupling is added to the collinear state by second variation. In r²SCAN the spin moments within atomic spheres are Fe ±3.77, O1 ±0.25, O2 ±0.06, O4 ±0.06, O5 ±0.42 μB. This calculation leaves out the U, so its moments and gap differ from the ground state's. The magnetic atoms are taken to be those of Fe. Without spin–orbit coupling, and on a rough k-mesh, the gap is about 1.4 eV.", "The easiest direction comes out as [1 −0.34 −0.38]. Spins along [0.43 1 −0.28] cost 0.176 meV per magnetic atom more, and along [0.38 −0.03 1], the hardest, 0.342. The barrier between the first two is K = 0.377 MJ/m³, to within about 0.001 from the k-points and their smearing. In our tests on insulators semilocal functionals have missed by as much as this K, so which direction is easiest is in some doubt.", "In meV per magnetic atom, the energy along [0.43 1 −0.28] less that along [1 −0.34 −0.38] is made of +0.227 from spin–orbit coupling in second variation and −0.051 from the dipolar fields between the atoms (without a sample's shape). Half the change in each element's spin–orbit energy is Fe +0.225, C +0.000, O +0.001. That splits what two elements cause together equally between them, and would add up to the first part if second order were exact.", "Orbital moments are means over a site's atoms, projected on orthogonalised (Löwdin) atomic orbitals, in second variation, and positive where parallel to the atom's spin.", "The dipolar part is summed over the spin density of the run without spin–orbit coupling. It leaves out each atom's field on itself, taking an atom to be all the points that lie nearest to it. With touching spheres as the atoms, it would be −0.044 meV per magnetic atom, in place of −0.051.", "In its projected form, r²SCAN sees the spin density only along the direction that is being tested, so a tilt of the spins away from that direction has no exchange field.", "The finest k-mesh has 480 points, with a smearing of 0.05 eV. The directions are compared by their free energies at that smearing. The PAW data and the cutoff, of 594 eV, are the defaults of the DFT code.", "The remaining notes are on the crystal's structure and ground state.", "The crystal's relaxation moved far from the starting structure.", "The crystal's strongest bonds, judged by their lengths, formed layers before its relaxation, and now form a three-dimensional network."]}, "run_times": {"this_property": ["r²SCAN single point (14 atoms, 60 k-points, spin-polarised): 62 s on 4 vCPUs (Intel Xeon).", "NumPy and SciPy, dipolar sum over the spin density: 22 s on 4 vCPUs (Intel Xeon).", "r²SCAN single point with force-theorem magnetic anisotropy, continued from the converged state (14 atoms, 60 k-points, 480-point k-mesh for the non-self-consistent bands, spin-polarised): 9.4 min on 4 vCPUs (Intel Xeon).", "Together these used 43 vCPU-minutes."]}}